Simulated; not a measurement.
{"formula": "PbSe", "space_group": "Fm-3m", "property": "point defect", "of": {"defect": "Se vacancy"}, "method": {"name": "r²SCAN+rVV10 supercell at one k-point, searched from several starting structures in PBEsol, corrected for its size, and set against HSE06's band edges", "program": "VASP 6.6.1, with our DFT code for the band edges and the permittivity, and pydefect 0.10.1 for the correction", "known_error": "Seven anion vacancies' levels were 0.6 eV from measured ones on average; formation energies were 0.5 eV off for Schottky and Frenkel pairs, nearly all in halides, and a like calculation of neutral oxygen vacancies was 0.8 eV off."}, "notes": ["Charges from +2 to 0 were calculated, in a supercell of 54 atoms whose images lie 13.0 Å apart. There, at one mean-value k-point, away from Γ, VASP relaxed seven defect structures with PBEsol, and then, with r²SCAN+rVV10, the best at each charge that the defect held. A relaxation stops, often at its first step in the second functional, once it is predicted to gain under 4 meV more in the first or 8 meV in the second, and that gain is counted. One that runs out of steps may have up to 50 meV left. The size correction (after Kumagai and Oba) uses a static permittivity of over 200.", "The remaining notes are on the crystal's structure and ground state.", "Without spin–orbit coupling, the gap in r²SCAN+rVV10 of a compound of Pb, Bi or Po can be far wider than the real one, as it is in PbTe and Bi₂Te₃.", "With spin–orbit coupling a gap in r²SCAN+rVV10 is usually too narrow, so it needn't be nearer the real one than the gap without."], "caution": "Some of these results are doubtful; see the notes after them.", "values": {"host_band_gap_eV": 0.72, "stable_charges": [2, 1, 0], "further_charges_may_be_stable": true, "transition_levels": [{"charges": "+2/+1", "above_valence_band_eV": 0.39, "below_conduction_band_eV": 0.33}, {"charges": "+1/0", "above_valence_band_eV": 0.4, "below_conduction_band_eV": 0.32}], "formation_energy_with_fermi_level_at_valence_band_top_eV": {"+2": 0.26, "+1": 0.65, "0": 1.05}, "formation_energy_with_fermi_level_in_mid_gap_eV": 0.98, "growth_for_these_energies": {"favours_the_defect": "most", "chemical_potentials_from_elements_at_0_K_eV": {"Se": -1.34}, "in_equilibrium_with": ["elemental Pb"]}, "opposite_growth": {"chemical_potentials_from_elements_at_0_K_eV": {"Se": 0.0}, "in_equilibrium_with": ["elemental Se"], "adds_to_formation_energy_eV": 1.34}, "unpaired_electrons": {"+2": 0, "+1": 1, "0": 0}, "capture_of_a_carrier": {"charge_before": 1, "captures": "hole", "zero_phonon_line_eV": 0.39, "relaxation_energy_eV": 0.27, "mean_phonon_energy_meV": 10, "huang_rhys_factor": 28.4, "classical_barrier_to_nonradiative_capture_eV": 0.01, "emission_peak_if_radiative_eV": null, "emission_width_at_300_K_eV": null}}, "structure": {"cell": {"a": 6.14}, "sites": [["Pb", "4a", 0, 0, 0], ["Se", "4b", 0.5, 0.5, 0.5]], "relaxed_in": "r²SCAN+rVV10", "starting_structure": "a calculated one from the Materials Project"}, "ground_state": {"method": "r²SCAN+rVV10", "program": "our DFT code", "energy_above_hull_meV_per_atom": 0, "magnetic_order": "none"}, "notes_on_the_results": {"notes": ["Aligned by the mean electrostatic potential, HSE06's valence-band top lies 0.11 eV below r²SCAN+rVV10's, and its conduction-band bottom 0.04 eV above r²SCAN+rVV10's, whose gap is 0.57 eV with the supercell's settings. Spin–orbit coupling is left out, and may narrow that gap by up to about 1 eV. Unless it is said below, a deep level stays put while those edges move, so its depth changes by that edge's shift.", "At a charge of +2, its 6 nearest Pb (at first 3.07 Å away) move about 0.15 Å outwards. At a charge of +1, with one unpaired electron and 80% of the atoms' spin on five Pb and two Se, its 6 nearest Pb (at first 3.07 Å away) move about 0.05 Å outwards. At a charge of 0, its 6 nearest Pb (at first 3.07 Å away) move about 0.1 Å inwards.", "At a charge of +1 the defect can capture a hole from the valence-band top, which frees 0.39 eV. The atoms then move, by 5.4 amu^½ Å in mass-weighted distance, and give 0.27 eV to phonons, so the emission peaks at 0.12 eV. Of that relaxation, 0.06 eV is the correction for the cell's size, mostly for the ions' polarisation beyond it. The motion and its forces are only those within the cell. By the forces that set off that motion, the phonons' mean energy is 10 meV, and so the Huang–Rhys factor is 28. That makes the band 0.12 eV wide at half its height in the cold, and 0.28 eV at 300 K. The two states' parabolas cross 0.01 eV up, which is the classical barrier to capture without light. Any error in HSE06's gap passes into these energies. Stiff modes rule the phonons' mean energy, so the Huang–Rhys factor is a lower bound. By these energies so much of what the capture frees goes to phonons that it would hardly give light, so its peak and width are only for information. In our tests in GaN, this method's emission peaks were 0.15 to 0.9 eV too low.", "No run was made at a negative charge, since the search stops where PBEsol shows no level of the defect's own for more electrons, so such a state isn't ruled out.", "The charge +1 is stable by only 0.01 eV, which is within this method's error, so it may not be stable at all.", "The remaining notes are on the crystal's structure and ground state.", "The crystal's relaxation began in space group Pnma with 8 atoms in the primitive cell, and ended within 0.03 Å of the higher symmetry of space group Fm-3m.", "An estimate puts this formula's other structure higher. It rests on a stored DFT result in our DFT code's r²SCAN+rVV10."]}, "run_times": {"this_property": ["Our DFT code, r²SCAN single point, 2 runs (2 atoms): 3 s (6×6×6 k-mesh) and 4 s (9×9×9 k-mesh) on 4 vCPUs (AMD EPYC).", "Our DFT code, r²SCAN single point with band energies, 3 runs (2 atoms, 7×7×7 k-mesh): from 3 s (bands at 73 k-points) to 4 s (bands at 4 k-points) on 4 vCPUs (AMD EPYC), summing to 10 s.", "Our DFT code, HSE06 single point (2 atoms, 6×6×6 k-mesh): 6 s on 16 vCPUs (AMD EPYC).", "Our DFT code, r²SCAN DFPT Γ-point phonons, permittivity and Born charges with their ground state (2 atoms, 9×9×9 k-mesh, further k-points of its own for the field's response): 20 s on 4 vCPUs (AMD EPYC).", "Our DFT code, r²SCAN DFPT Γ-point phonons with their ground state (2 atoms, 14×14×14 k-mesh): 7 s on 16 vCPUs (AMD EPYC).", "pydefect, finite-size charge corrections, 8 runs: 2 to 3 s each on 4 vCPUs, summing to 20 s.", "Its runs, timed or not, include those on the perfect crystal, and any on an element, but not those behind its hull of competing phases."]}}